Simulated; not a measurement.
{"formula": "YMn6Ga2Sn4", "space_group": "P6/mmm", "property": "plasma frequency and Fermi velocity", "method": {"name": "r²SCAN", "program": "The DFT code and BoltzTraP2 26.3.1", "known_error": "In our tests on 28 metals, its plasma frequencies missed the measured ones by 13% in the median and were mostly too high, most of all in the magnets Fe and FeSn, at 1.7 and 2.6 times the measured."}, "notes": ["BoltzTraP2 interpolated the bands from 198 irreducible k-points. The sums over the Fermi surface are at 300 K, without spin–orbit coupling. The plasma frequency is Drude's, unscreened. All electrons are taken to have one mean free path λ, which isn't calculated. Correlations that make electrons heavier are left out.", "These are the figures of the magnetic order that is given, and can change much with that order.", "The remaining notes are on the crystal's structure and ground state.", "r²SCAN puts grey tin, the reference for Sn, about 0.1 eV per atom too far below white tin, the metal (against the real difference in Mehl et al., arXiv:2010.07168). So a metal's formation energy can be about 0.1 eV too high for each Sn atom, as our fit to measured intermetallics also finds, with a wide scatter. That changes its energy above the hull only where elemental Sn is a competing phase.", "r²SCAN can give a metal moments that are too large, or that the real one lacks, and can choose the wrong order.", "r²SCAN's large moments on Mn made several metals' volumes over 5% too large in our tests."], "caution": "The crystal's structure or ground state is in some doubt; see the notes after the results.", "structure": {"cell": {"a": 5.582, "c": 8.936}, "sites": [["Y", "1a", 0, 0, 0], ["Mn", "6i", 0.5, 0, 0.2311], ["Ga", "2c", "1/3", "2/3", 0], ["Sn", "2d", "1/3", "2/3", 0.5], ["Sn", "2e", 0, 0, 0.3358]], "relaxed_in": "r²SCAN", "starting_structure": "a guess, made by putting other elements into another crystal's structure, and relaxing or resizing it with learned potentials"}, "values": {"plasma_frequency_eV": 3.7, "rms_fermi_velocity_1e5_m_per_s": 4.85, "resistivity_times_mean_free_path_1e-16_ohm_m2": 19.9, "lowest_plasma_frequency_eV": 3.29, "highest_plasma_frequency_eV": 3.88, "resistivity_times_mean_free_path_along_best_axis_1e-16_ohm_m2": 17.1, "resistivity_times_mean_free_path_along_worst_axis_1e-16_ohm_m2": 29.7, "spin_polarisation_of_current_percent": 45}, "ground_state": {"method": "r²SCAN", "program": "dft", "energy_above_hull_meV_per_atom": 16, "magnetic_order": "ferromagnetic", "kind_of_order_is_decided_in_this_method": false}, "notes_on_the_results": {"notes": ["The plasma frequency is 3.88 eV in the ab plane and 3.29 along c, with a root mean square of 3.70.", "The resistivity times λ is 17.1 × 10⁻¹⁶ Ω m² in the ab plane and 29.7 along c, with a harmonic mean of 19.9.", "The mean plasma frequency is 3.15 eV for the majority spin and 1.94 eV for the minority spin, which add in squares. In these sums the two spins have 0.16 and 0.25 states per eV and atom, with root-mean-square velocities of 6.62 and 3.26 × 10⁵ m/s. With one relaxation time, the current's spin polarisation is 45%, in favour of the majority spin.", "The remaining notes are on the crystal's structure and ground state.", "The magnetic order is undecided, since the lowest states are too close to rank with confidence."]}, "run_times": {"this_property": ["r²SCAN single point with band energies, 5 runs (13 atoms, 600 k-points, spin-polarised): from 18 s (bands at 48 k-points) to 56 s (bands at 320 k-points) on 16 vCPUs, summing to 3.1 min.", "BoltzTraP2, band interpolation and Boltzmann transport, 3 runs (13 atoms, 16 bands): from 11 s (48 irreducible k-points) to 12 s (198 irreducible k-points) on 4 vCPUs (AMD EPYC), summing to 34 s.", "Together these used 52 vCPU-minutes."]}}